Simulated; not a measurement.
{"formula": "BaAg2SiTe3Se", "space_group": "P1", "property": "band gap", "method": {"name": "HSE06, without phonons or spin–orbit coupling, but for the values that name the coupling", "program": "dft", "known_error": "In our tests on 80 compounds of Cu or Ag, HSE06 missed the measured gap by 0.35 eV on average, and was usually too narrow."}, "notes": ["The change that spin–orbit coupling makes to the gap is from HSE06 made self-consistent with it.", "Coordinates of k are in the reciprocal axes of the conventional cell.", "The remaining notes are on the crystal's structure and ground state.", "The ground state's two gaps alone don't show whether spin–orbit coupling has inverted the bands."], "values": {"band_gap_eV": 0.52, "gap_type": "direct", "valence_top_at": "zone-boundary point k = (0.5, 0.5, −0.5)", "conduction_bottom_at": "zone-boundary point k = (0.5, 0.5, −0.5)", "least_direct_gap_eV": 0.52, "band_gap_with_spin_orbit_eV": 0.55, "least_direct_gap_with_spin_orbit_eV": 0.55}, "structure": {"cell": {"a": 6.683, "b": 6.828, "c": 6.852, "alpha": 112.75, "beta": 113.96, "gamma": 100.95}, "sites": [["Ag", "1a", 0, 0, 0], ["Ag", "1a", 0.3298, 0.3334, 0.959], ["Ba", "1a", 0.1504, 0.6768, 0.4561], ["Si", "1a", 0.6837, 0.1622, 0.4627], ["Te", "1a", 0.3242, 0.8071, 0.0724], ["Te", "1a", 0.6249, 0.5151, 0.4632], ["Te", "1a", 0.6971, 0.1958, 0.8477], ["Se", "1a", 0.0277, 0.1531, 0.4764]], "relaxed_in": "r²SCAN+rVV10", "starting_structure": "a calculated one from the Open Quantum Materials Database"}, "ground_state": {"method": "r²SCAN+rVV10", "program": "dft", "energy_above_hull_meV_per_atom": 35, "band_gap_eV": 0.15, "band_gap_with_spin_orbit_eV": 0.19, "magnetic_order": "none"}, "run_times": {"this_property": ["HSE06 single point with band energies, 6 runs (8 atoms): from 24 s (3×3×3 k-mesh, bands at 2 k-points) to 53 s (4×4×4 k-mesh, bands at 7 k-points) on 16 vCPUs (AMD EPYC), summing to 4.1 min.", "HSE06 single point, 3 runs (8 atoms): from 87 s (3×3×3 k-mesh) to 3.5 min (4×4×4 k-mesh) on 16 vCPUs (AMD EPYC), summing to 6.7 min.", "HSE06+SOC single point with band energies, 2 runs (8 atoms, 48 k-points): 3.7 min (bands at 2 k-points) and 4.0 min (bands at 7 k-points) on 32 vCPUs (AMD EPYC).", "Together these used 7.0 vCPU-hours."]}}